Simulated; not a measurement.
{"fragment": "Al(CH3CH(CH2)CH3)F", "formula": "AlC4H9F", "abbreviations": {"CH3CH(CH2)CH3": "isobutyl, C4H9"}, "face": "IrAl(110)", "about": "Part of a network of reactions for the thermal atomic layer deposition of IrAl on itself. The slab was cut from the crystal at rev-vdW-DF2's lattice (a = 3.006 Å), and is 6.5 Å thick, with its lowest 50% of atoms held and Al and Ir outermost. In rev-vdW-DF2 it had the lowest surface energy, by only 1 to 3%, of 8 endings of 5 low-index faces that aren't polar, each in its smallest cell, at chemical potentials midway between those of the film's equilibria with its two neighbouring solids. In rev-vdW-DF2's tests of this slab with Cl, CO and an adatom, a finer k-mesh than the energies' moved an energy of adsorption by up to 0.04 eV (2.2%), a wider cell (where the site was the same) by 0.02 eV (1.0%), and more held layers by 0.08 eV (4.1%), where the percentages are of those energies' mean size.", "method": "Plane-wave PAW DFT. rev-vdW-DF2 made the structures and vibrations, from starts that learned potentials proposed, and r²SCAN+rVV10, optB88-vdW and RPBE are single points on those structures. optB88-vdW is close kin to rev-vdW-DF2, so their agreement shows little, and RPBE has no dispersion, so it binds large fragments too weakly. A star marks what is adsorbed. Each fragment is alone in its cell on a clean face, where a film that grows is crowded and rough. Energies are electronic, with no zero-point energy unless they say so. The slab is Al32Ir32, with its lowest 32 atoms held, in a cell of 1.02 nm² by 25 Å, with a dipole correction. Its k-mesh is 2×2 shifted for structures and 3×3 for energies, which are extrapolated from a Gaussian smearing of 0.2 eV. Each energy had a search for lower electronic states. rev-vdW-DF2's also tested for a magnet, and the other methods have spin only where it found one. Free molecules and solids were relaxed in rev-vdW-DF2 too, in cells and meshes of their own, and each method has one cutoff for them and the slab. Atoms count as bonded within 1.22 times the sum of their covalent radii plus 0.1 Å, and hollows of different stacking aren't told apart. Wavenumbers are with the slab held still, so by the reduced mass the stretch of a bond to one of its atoms is too low, by up to about half where that atom is much the lighter.", "search": "The learned potential PET-MAD relaxed 112 starts, which were made by docking it at random sites. It then tried 96 changes to the lowest. Another learned potential relaxed 144 more starts. DFT relaxed 5 of the proposed structures.", "known_errors": ["Against 9 binding energies of H, O and small molecules on Ru, Rh and Ir, derived from measurements, the mean absolute error was 0.33 eV (29% of the mean size) in rev-vdW-DF2, 0.49 (43%) in r²SCAN+rVV10, 0.33 (29%) in optB88-vdW and 0.29 (25%) in RPBE. In rev-vdW-DF2, all of them were too strong. RPBE's error is mostly that of NH₃ and two alkanes, which it binds too weakly or not at all. In rev-vdW-DF2, 7 differences between them of over 0.2 eV (0.61 on average) were 25% off, and 100% had the right sign. So rev-vdW-DF2 missed our pass mark (0.2 eV and 25%, with differences under 50% off and 85% right in sign). Trends between faces are barely tested. No measured case had a halogen, a precursor or a large ligand, or was on Mo or a compound.", "In all 26 whole reactions that were checked against tabulated enthalpies (of metal halides, carbonyls and RuO₄), all four methods put the way from the gaseous precursor to the film too far uphill, by a mean 1.6 to 1.9 eV a molecule (47% to 57% of the mean size). Their spread doesn't show this error, and how it's shared among the steps is unknown.", "A random 75 early fragments were searched again, about three times as hard and from another seed. In rev-vdW-DF2 that found a state over 0.1 eV lower (3% of a mean formation energy) in 6 of them, by at most 0.8 eV. The larger ones among them had had about 50 to 65 starts on PET-MAD, where later ones have 112."], "first_starts_that_became_something_else_on_PET-MAD": {"AlF* + CH3CH(CH2)CH3*": 1}, "formation_energy_eV": {"reaction": "Al(solid) + 4 CH4(g) + HF(g) → Al(CH3CH(CH2)CH3)F* + 4 H2(g)", "rev-vdW-DF2": -0.97, "r²SCAN+rVV10": -0.89, "optB88-vdW": -1.23, "RPBE": 0.47, "range": "1.70 eV, 191% of their mean size (0.34 eV without RPBE)", "signs": "differ, but only by RPBE's"}, "in_rev-vdW-DF2": {"bonded": "Al to 2 Al and 2 Ir; F to 1 Al", "bonds_to_the_slab_Å": {"Al1–Ir(s)": [2.55, 2.57], "Al1–Al(s)": [2.72, 3.02], "F15–Al(s)": [1.92]}, "own_bonds_Å": {"Al1–C2": 1.97, "C2–C5": 1.54, "C5–C7": 1.53, "C5–C11": 1.53, "Al1–F15": 1.83}, "bader_charge_e": 0.47, "bader_charges_e": {"Al1": 2.14, "C2": -0.68, "C5": 0.08, "C7": 0.03, "C11": 0.01, "F15": -0.96}, "work_function_eV": {"clean": 5.22, "with_it": 5.0}, "d_band_centre_of_the_bonded_atoms_when_clean_eV": -1.69, "largest_move_of_a_slab_atom_Å": 0.25, "poses_and_their_eV_above_it_on_the_structures_mesh": [["Al to 2 Al and 2 Ir; F to 1 Al", 0.0], ["Al to 2 Al and 2 Ir; F to 1 Al", 0.04], ["Al to 2 Al and 2 Ir; F to 1 Al", 0.05]], "structure_Å": "Al1 0.00 0.00 1.89; C2 0.89 -0.48 3.58; H3 1.58 0.36 3.79; H4 0.17 -0.49 4.42; C5 1.66 -1.81 3.52; H6 2.15 -1.90 2.52; C7 2.80 -1.86 4.54; H8 2.40 -1.77 5.57; H9 3.52 -1.04 4.38; H10 3.35 -2.81 4.48; C11 0.72 -3.00 3.68; H12 0.28 -3.00 4.69; H13 -0.11 -2.96 2.96; H14 1.25 -3.95 3.54; F15 -1.47 1.06 2.11; Al(s) -1.75 1.25 0.22; Al(s) 1.87 -1.31 -0.09; Ir(s) -0.77 -1.27 -0.18; Ir(s) 0.96 1.17 -0.18"}, "run_times": ["a search for a fragment's poses with the learned potential PET-MAD (79 atoms): 602 s on 16 vCPUs (AMD EPYC).", "relaxations with a learned potential, and not DFT (79 atoms): 18 s on one shared H100.", "rev-vdW-DF2 relaxation of a slab, 6 runs (64 to 79 atoms): 18 to 415 s each on 16 vCPUs (AMD EPYC, Intel Xeon).", "rev-vdW-DF2 single point on a slab, with a search for lower electronic states, 3 runs (64 to 79 atoms): 13 to 217 s each on 16 vCPUs (AMD EPYC).", "r²SCAN+rVV10 single point on a slab, with a search for lower electronic states, 2 runs (64 to 79 atoms): 79 to 250 s each on 16 vCPUs (AMD EPYC, Intel Xeon).", "optB88-vdW single point on a slab, with a search for lower electronic states, 2 runs (64 to 79 atoms): 30 to 83 s each on 16 vCPUs (AMD EPYC).", "RPBE single point on a slab, with a search for lower electronic states, 2 runs (64 to 79 atoms): 19 to 60 s each on 16 vCPUs (AMD EPYC, Intel Xeon).", "rev-vdW-DF2 force constants of an adsorbate by finite differences in the DFT code, 3 runs (79 atoms): 340 to 549 s each on 16 vCPUs (AMD EPYC, Intel Xeon)."]}